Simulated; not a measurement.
{"step": "Ir(EtCp)(cod)* → Ir(EtCp)* + cod*", "covered_by": "O*, 8 in the cell, or 5.0 a nm²", "abbreviations": {"EtCp": "ethylcyclopentadienyl, C7H9", "cod": "1,5-cyclooctadiene, C8H12"}, "face": "Ir(111)", "about": "Part of a network of reactions for the thermal atomic layer deposition of Ir on itself. The slab was cut from the crystal at rev-vdW-DF2's lattice (a = 3.859 Å), and is 11.1 Å thick, with its lowest 67% of atoms held. In rev-vdW-DF2's tests of this slab with Cl, CO and an adatom, a finer k-mesh than the energies' moved an energy of adsorption by up to 0.02 eV (1.0%), a wider cell (where the site was the same) by 0.05 eV (2.3%), and more held layers by 0.06 eV (2.9%), where the percentages are of those energies' mean size.", "method": "Plane-wave PAW DFT in our DFT code. rev-vdW-DF2 made the structures and vibrations, from starts that learned potentials proposed, and r²SCAN+rVV10, optB88-vdW and RPBE are single points on those structures. optB88-vdW is close kin to rev-vdW-DF2, so their agreement shows little. RPBE has no dispersion, so it binds large fragments too weakly, to the slab and to each other. A star marks what is adsorbed. Energies are electronic, with no zero-point energy unless they say so. PET-MAD ran with D3 dispersion. The slab is Ir150, with its lowest 100 atoms held, in a cell of 1.61 nm² by 30 Å, with a dipole correction. Its k-mesh is 2×2 shifted for structures and 3×3 shifted for energies, which are extrapolated from a Gaussian smearing of 0.2 eV. Each energy had a search for lower electronic states. rev-vdW-DF2's also tested for a magnet, and the other methods have spin only where it found one. In a bond or a structure the slab's atoms are marked (s) and the layer's (l), and z is from the slab's highest atom under the layer alone. Atoms count as bonded within 1.22 times the sum of their covalent radii plus 0.1 Å, and hollows of different stacking aren't told apart. Wavenumbers are with the slab held still, so by the reduced mass the stretch of a bond to one of its atoms is too low, by up to about half where that atom is much the lighter. The layer is held still too, so the stretch of a heavy atom's bond to one of its light atoms can be several times too low. The layer's copies are spectators, and whatever the equation names is added to them. Every structure has that same count, which stay whole on the slab but are arranged anew, and its energy is taken against the layer alone, as its own search arranged it, which needn't be the lowest way. What is added can squeeze the spectators into the rest of a small cell, which can cost more than on a wide face at this coverage. Only a metal atom that is added, bare or in a complex, may bond to spectators, and not if one of its ligands is their like. Any other bond to one counts as another species, and so as another step. Whether such a layer would form, or last at a process's temperature, isn't tested here. Each reactant and product is at its lowest found, in a cell of its own with the whole layer. But Ir(EtCp)(cod)* was sought by landing the free molecule, so a lower form may lie behind a barrier. A path may pass through such a form, and the values still count from the given one.", "the_layer_alone_in_rev-vdW-DF2": {"copies_by_their_bonds": {"O to 3 Ir": 8}}, "search": "The learned potential PET-MAD began 32 scans, tried tops in 80 further arrangements of the spectators, and refined the lowest. DFT tried 2 of its lowest paths, and a lower one may exist. Moves between sites, of the spectators too, are taken to be faster than the step.", "known_errors": ["Against 15 barriers of small molecules on Ru, Rh, Ir and NiAl, derived from measurements (three are those of functionals that match molecular beams, one of them RPBE), the mean absolute error was 0.41 eV (46% of the mean size) in rev-vdW-DF2, 0.50 (55%) in r²SCAN+rVV10, 0.35 (39%) in optB88-vdW and 0.16 (18%) in RPBE. On average rev-vdW-DF2 put the 7 from the gas 0.56 eV (77%) too low, the 5 splittings on the surface 0.29 eV (31%) too low and the 3 recombinations 0.28 eV (22%) too high. In rev-vdW-DF2, 29 differences between them of over 0.2 eV (0.87 on average) were 58% off, and 86% had the right sign. So rev-vdW-DF2 missed our pass mark (0.2 eV and 25%, with differences under 50% off and 85% right in sign). RPBE met it. Trends between faces are barely tested. No measured case had a halogen, a precursor or a large ligand, or was on Mo or a silicide.", "In all 26 whole reactions that were checked against tabulated enthalpies (of metal halides, carbonyls and RuO₄), all four methods put the way from the gaseous precursor to the film too far uphill, by a mean 1.6 to 1.9 eV a molecule (47% to 57% of the mean size). Their spread doesn't show this error, and how it's shared among the steps is unknown.", "That check is of clean faces. Among spectators only two values were checked, water's binding among O on Ru and CO's barrier to burning among O on Rh (with 0.44 of a layer, against the measured 0.5), and the mean absolute error was 0.18 eV (20% of the mean size) in rev-vdW-DF2, 0.33 (37%) in r²SCAN+rVV10, 0.18 (21%) in optB88-vdW and 0.27 (30%) in RPBE. These are too few for a pass.", "A lower arrangement may exist. A fragment that is no step's reactant has seldom had such a start.", "Of 161 random states and tops on covered faces, a search twice as long from another seed found one lower by over 0.1 eV for 29 (18%), by 1.12 eV at most, and only a higher one for 25. It found one for 1 of the 2 that had none.", "In 14 random cases with no spin in the narrower cells, VASP's r²SCAN+rVV10 gave the saddles' heights over their two ends within 0.008 eV of this program's on average (1.0% of their mean size), and 0.04 eV at worst."], "outcome": "The top is a saddle that was converged on DFT's forces, with a negative curvature along its mode. DFT relaxations from its two sides gave the structures before and after it. Those could stop at 0.05 eV/Å, so either may be a shelf and no true minimum. It's the highest point of a path of several stages, not all of which DFT followed. The reactants are still whole on both sides of this saddle, so it only changes how they're bound. A further search went on from there towards the products, and its top lies 1.16 eV lower in rev-vdW-DF2.", "top_above_the_reactants_eV": {"covered": {"rev-vdW-DF2": 1.81, "r²SCAN+rVV10": 1.65, "optB88-vdW": 1.73, "RPBE": 2.61, "range": "0.96 eV, 49% of their mean size (0.16 eV without RPBE)"}, "clean": {"r²SCAN+rVV10": 1.6, "optB88-vdW": 1.7, "RPBE": 2.43}}, "top_above_the_free_molecule_eV": {"covered": {"rev-vdW-DF2": 0.29, "r²SCAN+rVV10": -0.21, "optB88-vdW": 0.06, "RPBE": 2.7, "range": "2.91 eV, 357% of their mean size (0.50 eV without RPBE)", "signs": "differ"}, "clean": {"r²SCAN+rVV10": -0.06, "optB88-vdW": 0.24, "RPBE": 2.68}}, "rise_of_the_top_from_the_clean_face_eV": {"r²SCAN+rVV10": -0.15, "optB88-vdW": -0.18, "RPBE": 0.02, "signs": "too near zero to tell"}, "rates": {"about": "By transition-state theory, at kT/h over the highest in free energy of the top and the two sides, with no tunnelling, diffusion or count of equivalent paths. Where two fragments meet, a constant is per site, and is to be multiplied by both coverages. The adsorbate's atoms vibrate harmonically on a rigid slab, with imaginary modes and those under 50 cm⁻¹ raised to that, which understates the entropy of what is loosely bound. They leave out the layer's own vibrations and the entropy of its arrangements. The products apart have no energy here, so no rise to them is counted.", "°C": [200, 300, 400], "forward": {"rev-vdW-DF2_zero_point_change_to_the_top_eV": -0.18, "rev-vdW-DF2_prefactor_over_the_top_at_300_°C_per_s": "4.7e+12", "log10_rate_constant_per_s": {"rev-vdW-DF2": [-4.8, -1.7, 0.5], "r²SCAN+rVV10": [-3.1, -0.3, 1.7], "optB88-vdW": [-4.0, -1.0, 1.1], "RPBE": [-13.4, -8.8, -5.5], "range": [10.3, 8.5, 7.2], "range_without_RPBE": [1.7, 1.4, 1.2]}}, "from_the_gas": {"about": "Of an ideal gas that is trapped at every collision, and then either leaves or takes this step, on 15 sites a nm². It assumes a free way to where the path begins, which may be a ready hole in the layer, so the real chance may be orders of magnitude lower.", "collisions_per_site_and_s_at_10_Pa": [4100.0, 3700.0, 3400.0], "log10_chance_per_collision_if_the_way_in_is_free": {"rev-vdW-DF2": [-7.6, -7.1, -6.7], "r²SCAN+rVV10": [-2.3, -2.7, -3.0], "optB88-vdW": [-5.1, -5.0, -5.0], "RPBE": [-33.2, -28.3, -24.7], "range": [30.9, 25.6, 21.7], "range_without_RPBE": [5.3, 4.4, 3.7]}}}, "in_rev-vdW-DF2": {"apart": {"Ir(EtCp)(cod)*": "C to 1 Ir"}, "along_the_path": {"before": {"eV_against_the_top_on_the_structures_mesh": -1.37, "parting_Ir1–C20_Å": 2.09, "bonded": "C to 1 Ir"}, "top": {"eV_against_the_top_on_the_structures_mesh": 0.0, "parting_Ir1–C20_Å": 2.05, "bonded": "C to 1 Ir; H to 1 Ir"}, "after": {"eV_against_the_top_on_the_structures_mesh": -0.9, "parting_Ir1–C20_Å": 2.08, "bonded": "Ir to 1 Ir; C to 1 Ir; H to 1 Ir"}}, "at_the_top": {"bonds_to_the_slab_Å": {"C18–Ir(s)": [2.15], "H21–Ir(s)": [1.93]}, "own_bonds_Å": {"C2–C6": 1.53, "Ir1–C9": 2.31, "C6–C9": 1.5, "Ir1–C10": 2.2, "C9–C10": 1.44, "Ir1–C12": 2.16, "C10–C12": 1.45, "Ir1–C14": 2.15, "C12–C14": 1.43, "Ir1–C16": 2.21, "C9–C16": 1.42, "C14–C16": 1.46, "Ir1–C18": 2.35, "Ir1–H19": 1.83, "C18–H19": 1.24, "Ir1–C20": 2.05, "C18–C20": 1.49, "C20–H21": 1.16, "C20–C22": 1.51, "C22–C25": 1.55, "C25–C28": 1.49, "C28–C30": 1.35, "C30–C32": 1.5, "C18–C35": 1.54, "C32–C35": 1.53}, "bader_charge_e": 0.52, "bader_charges_e": {"Ir1": 0.49, "C2": 0.03, "C6": 0.07, "C9": -0.04, "C10": -0.08, "C12": -0.07, "C14": -0.08, "C16": -0.09, "C18": -0.16, "C20": -0.17, "C22": 0.05, "C25": 0.05, "C28": -0.03, "C30": -0.05, "C32": 0.04, "C35": 0.04}, "work_function_eV": {"the_layer_alone": 6.11, "with_it": 4.18}, "wavenumbers_cm-1": "141i 32 37 45 57 69 74 88 100 127 136 147 153 197 211 227 249 270 311 326 332 355 375 399 421 468 516 549 551 589 621 637 672 718 731 755 774 790 804 818 829 847 853 859 869 877 890 899 957 965 975 978 979 994 1017 1041 1046 1051 1055 1076 1131 1139 1170 1174 1183 1202 1208 1229 1240 1249 1285 1291 1292 1317 1330 1344 1353 1359 1363 1382 1384 1394 1412 1415 1423 1441 1446 1464 1467 1599 1851 2175 2841 2885 2905 2923 2928 2936 2949 2953 2964 2982 2995 3006 3013 3023 3037 3060 3130 3139 3149", "to_the_nearest_spectators_Å": ["H5–O(l) 2.70", "H4–O(l) 2.70", "H13–O(l) 3.01"], "structure_Å": "Ir1 0.00 0.00 3.33; C2 -3.52 1.53 3.81; H3 -3.45 1.69 4.90; H4 -2.72 2.10 3.32; H5 -4.49 1.93 3.48; C6 -3.43 0.05 3.45; H7 -3.53 -0.07 2.36; H8 -4.28 -0.51 3.89; C9 -2.16 -0.62 3.87; C10 -1.45 -1.63 3.12; H11 -1.79 -2.04 2.16; C12 -0.29 -2.08 3.85; H13 0.41 -2.85 3.53; C14 -0.23 -1.29 5.04; H15 0.52 -1.36 5.82; C16 -1.37 -0.38 5.03; H17 -1.60 0.35 5.80; C18 1.09 1.71 2.14; H19 -0.12 1.51 2.30; C20 1.84 0.49 2.57; H21 1.94 -0.33 1.75; C22 3.16 0.48 3.32; H23 3.97 0.80 2.64; H24 3.37 -0.58 3.56; C25 3.21 1.32 4.62; H26 3.46 2.36 4.37; H27 4.05 0.94 5.22; C28 1.96 1.27 5.42; H29 1.91 0.53 6.22; C30 0.86 2.05 5.23; H31 0.04 1.93 5.94; C32 0.71 3.18 4.26; H33 -0.37 3.35 4.10; H34 1.09 4.11 4.72; C35 1.36 3.03 2.88; H36 0.96 3.86 2.26; H37 2.45 3.19 2.89; Ir(s) 0.97 1.93 0.01; Ir(s) 2.31 -0.36 -0.14; O(l) -5.82 1.20 1.24; O(l) -1.71 3.49 1.23; O(l) 2.27 -3.46 1.25"}}, "notes": ["On the clean face, the reactants are still whole on both sides of the saddle, so it only changes how they're bound. "], "doubts": ["The barrier to getting through the layer from the gas has no estimate here, and may be what limits this step."], "run_times": ["a search for a fragment's layers with the learned potential PET-MAD (179 atoms): 2,130 s on 16 vCPUs (AMD EPYC).", "anneals by molecular dynamics, and relaxations with a learned potential, and not DFT (158 atoms): 141 s on one shared H100.", "relaxations with a learned potential, and not DFT (158 atoms): 1 s on one shared H100.", "rev-vdW-DF2 relaxation of a slab in our DFT code, 4 runs (158 atoms): 162 to 243 s each on 16 vCPUs (AMD EPYC).", "a run of our DFT code that needed more memory, 3 runs (158 to 195 atoms): 214 to 424 s each on 16 vCPUs (AMD EPYC).", "rev-vdW-DF2 single point on a slab in our DFT code, with a search for lower electronic states, 3 runs (158 to 195 atoms): 683 to 1,262 s each on 32 vCPUs (AMD EPYC).", "a search for a fragment's poses with the learned potential PET-MAD (187 atoms): 888 s on 16 vCPUs (AMD EPYC).", "a search for a step's saddles with the learned potential PET-MAD, 3 runs (187 to 195 atoms): 5,997 to 7,473 s each on 16 vCPUs (AMD EPYC).", "a search for a fragment's poses among spectators with the learned potential PET-MAD (195 atoms): 844 s on 16 vCPUs (AMD EPYC).", "rev-vdW-DF2 search for a saddle and its ends in our DFT code, with the learned potential PET-MAD choosing the steps, 2 runs (195 atoms): 3,712 to 3,882 s each on 16 vCPUs (AMD EPYC).", "r²SCAN+rVV10 single point on a slab in our DFT code, with a search for lower electronic states, 2 runs (158 to 195 atoms): 910 to 1,187 s each on 16 vCPUs (AMD EPYC).", "optB88-vdW single point on a slab in our DFT code, with a search for lower electronic states, 2 runs (158 to 195 atoms): 325 to 335 s each on 16 vCPUs (AMD EPYC).", "RPBE single point on a slab in our DFT code, with a search for lower electronic states, 2 runs (158 to 195 atoms): 229 to 315 s each on 16 vCPUs (AMD EPYC).", "rev-vdW-DF2 single point on a slab in our DFT code, with a search for lower electronic states (158 atoms): 134 s on 16 vCPUs (AMD EPYC).", "rev-vdW-DF2 force constants of an adsorbate by finite differences in our DFT code, 7 runs (195 atoms): 1,654 to 3,381 s each on 16 vCPUs (AMD EPYC)."]}